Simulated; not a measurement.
{"step": "CH3CH* → CH3* + CH*", "face": "CoSi₂(111)", "about": "Part of a network of reactions for the thermal atomic layer deposition of CoSi2 on itself. The slab was cut from the crystal at rev-vdW-DF2's lattice (a = 5.349 Å), and is 10.7 Å thick, with its lowest 50% of atoms held and Si outermost. In rev-vdW-DF2 it had the lowest surface energy of 18 endings of 9 low-index faces that aren't polar, each in its smallest cell, at chemical potentials midway between those of the film's equilibria with its two neighbouring solids. In rev-vdW-DF2's tests of this slab with Cl, CO and an adatom, a finer k-mesh than the energies' moved an energy of adsorption by up to 0.02 eV (1.6%), a wider cell (where the site was the same) by 0.01 eV (1.2%), and more held layers by 0.09 eV (7.5%), where the percentages are of those energies' mean size.", "method": "Plane-wave PAW DFT in our DFT code. rev-vdW-DF2 made the structures and vibrations, from starts that learned potentials proposed, and r²SCAN+rVV10, optB88-vdW and RPBE are single points on those structures. optB88-vdW is close kin to rev-vdW-DF2, so their agreement shows little, and RPBE has no dispersion, so it binds large fragments too weakly. A star marks what is adsorbed. Each fragment is alone in its cell on a clean face, where a film that grows is crowded and rough. Energies are electronic, with no zero-point energy unless they say so. The slab is Co36Si72, with its lowest 54 atoms held, in a cell of 1.12 nm² by 27.5 Å, with a dipole correction. Its k-mesh is 2×2 shifted for structures and 3×3 shifted for energies, which are extrapolated from a Gaussian smearing of 0.2 eV. Each energy had a search for lower electronic states. rev-vdW-DF2's also tested for a magnet, and the other methods have spin only where it found one. Wavenumbers are with the slab held still, so by the reduced mass the stretch of a bond to one of its atoms is too low, by up to about half where that atom is much the lighter. Reactants and products are each at their lowest found, and apart, from runs that aren't among those timed here. Atoms count as bonded within 1.22 times the sum of their covalent radii plus 0.1 Å, and hollows of different stacking aren't told apart.", "search": "The learned potential PET-MAD began 18 scans and 40 guesses with the bonds half made, and refined the lowest, which it also tried at 24 other places. Another learned potential climbed from 32 copies of the lowest tops. DFT tried 3 of the lowest paths, and a lower one may exist. Moves between sites and conformers are taken to be faster than the step. One calculator jumped between all these structures, which is the likely cause of any warning on its trajectory's energy.", "known_errors": ["Against 15 barriers of small molecules on Ru, Rh, Ir and NiAl, derived from measurements (three are those of functionals that match molecular beams, one of them RPBE), the mean absolute error was 0.41 eV (46% of the mean size) in rev-vdW-DF2, 0.50 (55%) in r²SCAN+rVV10, 0.35 (39%) in optB88-vdW and 0.16 (18%) in RPBE. On average rev-vdW-DF2 put the 7 from the gas 0.56 eV (77%) too low, the 5 splittings on the surface 0.29 eV (31%) too low and the 3 recombinations 0.28 eV (22%) too high. In rev-vdW-DF2, 29 differences between them of over 0.2 eV (0.87 on average) were 58% off, and 86% had the right sign. So rev-vdW-DF2 missed our pass mark (0.2 eV and 25%, with differences under 50% off and 85% right in sign). RPBE met it. Trends between faces are barely tested. No measured case had a halogen, a precursor or a large ligand, or was on Mo or a silicide.", "A random 162 steps were searched again on PET-MAD alone, about three times as hard and from another seed. In rev-vdW-DF2 its top was over 0.1 eV lower (about 14% of a typical barrier) in 24, and that much higher in 11. Only 10 of the lower ones were converged saddles that lead to the products, and those were at most 0.5 eV lower.", "As a test of the program alone, VASP made r²SCAN+rVV10 single points on the same structures for 1099 steps of smaller fragments without spin. Its barriers differed from our DFT code's by a mean 0.004 eV (0.6% of their mean size), and by at most 0.03."], "outcome": "The top is a saddle that was converged on DFT's forces, with a negative curvature along its mode. DFT relaxations from its two sides gave the structures before and after it. Those could stop at 0.05 eV/Å, so either may be a shelf and no true minimum.", "top_above_the_reactants_eV": {"rev-vdW-DF2": 2.07, "r²SCAN+rVV10": 2.2, "optB88-vdW": 2.07, "RPBE": 2.05, "range": "0.15 eV, 7% of their mean size (0.13 eV without RPBE)"}, "reaction_energy_eV": {"rev-vdW-DF2": 0.63, "r²SCAN+rVV10": 0.49, "optB88-vdW": 0.66, "RPBE": 0.73, "range": "0.24 eV, 38% of their mean size (0.17 eV without RPBE)", "signs": "agree"}, "rates": {"about": "By transition-state theory, at kT/h over the highest in free energy of the top and the two sides, with no tunnelling, diffusion or count of equivalent paths. Where two fragments meet, a constant is per site, and is to be multiplied by both coverages. The adsorbate's atoms vibrate harmonically on a rigid slab, with imaginary modes and those under 50 cm⁻¹ raised to that, which understates the entropy of what is loosely bound.", "°C": [200, 300, 400], "forward": {"rev-vdW-DF2_zero_point_change_to_the_top_eV": -0.1, "rev-vdW-DF2_prefactor_over_the_top_at_300_°C_per_s": "9.8e+12", "log10_rate_constant_per_s": {"rev-vdW-DF2": [-8.1, -4.3, -1.7], "r²SCAN+rVV10": [-9.5, -5.5, -2.7], "optB88-vdW": [-8.1, -4.3, -1.7], "RPBE": [-7.8, -4.1, -1.5], "range": [1.7, 1.4, 1.2], "range_without_RPBE": [1.4, 1.2, 1.0]}}, "backward": {"rev-vdW-DF2_zero_point_change_to_the_top_eV": -0.03, "rev-vdW-DF2_prefactor_over_the_top_at_300_°C_per_s": "8.1e+12", "log10_rate_constant_per_s": {"rev-vdW-DF2": [-2.1, 0.6, 2.5], "r²SCAN+rVV10": [-5.1, -1.9, 0.3], "optB88-vdW": [-1.8, 0.8, 2.7], "RPBE": [-0.8, 1.7, 3.4], "range": [4.3, 3.6, 3.1], "range_without_RPBE": [3.3, 2.7, 2.4]}}}, "in_rev-vdW-DF2": {"apart": {"CH3CH*": "C to 1 Co and 1 Si", "CH3*": "C to 1 Si", "CH*": "C to 2 Co and 2 Si"}, "along_the_path": {"before": {"eV_against_the_top_on_the_structures_mesh": -2.08, "parting_C1–C3_Å": 1.51, "bonded": "C to 1 Co and 1 Si"}, "top": {"eV_against_the_top_on_the_structures_mesh": 0.0, "parting_C1–C3_Å": 2.08, "bonded": "C to 1 Co and 2 Si; C to 1 Si"}, "after": {"eV_against_the_top_on_the_structures_mesh": -1.16, "parting_C1–C3_Å": 3.15, "bonded": "C to 1 Co and 1 Si; C to 1 Si"}}, "at_the_top": {"bonds_to_the_slab_Å": {"C1–Co(s)": [1.9], "C1–Si(s)": [1.92, 2.24], "C3–Si(s)": [2.17]}, "own_bonds_Å": {"C1–H2": 1.09, "C3–H4": 1.1, "C3–H5": 1.09, "C3–H6": 1.1}, "bader_charge_e": -1.13, "bader_charges_e": {"C1": -0.97, "H2": 0.06, "C3": -0.38, "H4": 0.06, "H5": 0.04, "H6": 0.06}, "work_function_eV": {"clean": 5.15, "with_it": 4.61}, "d_band_centre_of_the_bonded_atoms_when_clean_eV": -1.26, "largest_move_of_a_slab_atom_Å": 0.25, "wavenumbers_cm-1": "480i 94 168 226 323 427 513 750 774 809 1040 1168 1370 1394 2925 3008 3037 3075", "structure_Å": "C1 0.00 0.00 1.09; H2 -0.57 -0.36 1.95; C3 0.33 1.72 2.21; H4 0.58 2.79 2.14; H5 -0.51 1.57 2.91; H6 1.24 1.22 2.55; Co(s) -0.62 -0.07 -0.71; Si(s) 1.37 -1.04 0.22; Si(s) -0.43 2.01 0.19"}}, "run_times": ["a search for a fragment's poses with the learned potential PET-MAD (114 atoms): 374 s on 16 vCPUs (AMD EPYC).", "a search for a step's saddles with the learned potential PET-MAD (114 atoms): 2,055 s on 16 vCPUs (AMD EPYC).", "rev-vdW-DF2 search for a saddle and its ends in our DFT code, with the learned potential PET-MAD choosing the steps, 2 runs (114 atoms): 532 to 1,223 s each on 16 vCPUs (AMD EPYC).", "rev-vdW-DF2 relaxation of a slab in our DFT code (108 atoms): 32 s on 16 vCPUs (AMD EPYC).", "rev-vdW-DF2 single point on a slab in our DFT code, with a search for lower electronic states, 3 runs (108 to 114 atoms): 19 to 304 s each on 16 vCPUs (AMD EPYC).", "r²SCAN+rVV10 single point on a slab in our DFT code, with a search for lower electronic states, 2 runs (108 to 114 atoms): 115 to 223 s each on 16 vCPUs (AMD EPYC, Intel Xeon).", "optB88-vdW single point on a slab in our DFT code, with a search for lower electronic states, 2 runs (108 to 114 atoms): 45 to 87 s each on 16 vCPUs (AMD EPYC).", "RPBE single point on a slab in our DFT code, with a search for lower electronic states, 2 runs (108 to 114 atoms): 34 to 55 s each on 16 vCPUs (AMD EPYC).", "searches for saddles and their ends with a learned potential, and not DFT (114 atoms): 14 s on one shared H100.", "rev-vdW-DF2 force constants of an adsorbate by finite differences in our DFT code (114 atoms): 738 s on 16 vCPUs (AMD EPYC)."]}